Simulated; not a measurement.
{"formula": "MgAg3Au", "space_group": "Cmcm", "property": "Bader charges", "method": {"name": "r²SCAN, with Bader's analysis of the density", "program": "our DFT code", "known_error": "In our tests on over 100 crystals, our DFT code's and VASP's mean charges of an element differed by 0.01 e in the median, and by about 0.3 e at most, in perchlorates, where our DFT code's match a calculation with all the electrons."}, "notes": ["Sites are numbered by element in the order of the structure's list, and are given only where an element's atoms differ by 0.05 e or more.", "A Bader charge is not an oxidation state: in a salt it's usually smaller, and in an alloy it also counts how the atoms share the space.", "Our own script averages the atoms' charges, and gives any maximum of the density on a bond between two like atoms of a non-metal or metalloid to those atoms.", "Electrons between the atoms, as in an electride, count as an atom's unless the density has a maximum there.", "The values leave out spin–orbit coupling."], "structure": {"cell": {"a": 4.103, "b": 21.168, "c": 3.987}, "sites": [["Mg", "4c", 0, 0.1501, 0.25], ["Ag", "4c", 0, 0.5494, 0.25], ["Ag", "4c", 0, 0.7501, 0.25], ["Ag", "4c", 0, 0.9497, 0.25], ["Au", "4c", 0, 0.3508, 0.25]], "relaxed_in": "r²SCAN", "starting_structure": "a calculated one from the Alexandria database"}, "values": {"mean_charges_e": {"Mg": 1.6, "Ag": -0.2, "Au": -1.0}, "charges_of_unlike_sites_e": {"Ag1": -0.14, "Ag2": -0.3, "Ag3": -0.17}, "mean_basin_volumes_Å3": {"Mg": 5.9, "Ag": 18.7, "Au": 24.5}}, "ground_state": {"method": "r²SCAN", "program": "our DFT code", "energy_above_hull_meV_per_atom": 32, "magnetic_order": "none"}, "run_times": {"this_property": ["Our DFT code, r²SCAN single point with Bader charges (10 atoms, 528 k-points): 33 s on 4 vCPUs (AMD EPYC)."]}}